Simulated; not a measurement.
{"formula": "MoPd2Ag", "space_group": "P4/mmm", "property": "orbital make-up of the electronic states", "method": {"name": "r²SCAN, with Löwdin's projections of the states", "program": "our DFT code", "known_error": "In our tests on 61 crystals, our DFT code and VASP agreed within 0.05 eV on a centre and 1 point on a share nine times in ten, but another choice of orbitals often changes a share by 10 to 60% of itself, and typically moves a centre by 0.1 eV, or by 0.3 for an early metal's d and 0.7 for a metal's p."}, "notes": ["Our DFT code projects the states on free atoms' orbitals, made orthogonal by Löwdin's method, and our own script averages over energy, so counts and shares are approximate.", "A shell's centre is the mean energy of the middle 80% of its filled states, over all its element's atoms, and its marks are the means around their 10% and 90% points. Its count includes its share of the bonds, so a formally empty shell has one too.", "Energies are from the Fermi level, and states are counted down to −12 eV, or −17 for Mo 4d. A shell may have gaps between its marks, so its centre is a mean and needn't be a level. Weight in a distant band can pull a mark far out, and the centre too.", "Densities of states are of both spins, and are converged to about 5%, except beside narrow peaks and in dips. Those at the Fermi level are averaged over about 0.1 eV, so beside a steep edge they take in its tail.", "The rest of the states lies in shells that aren't named, such as most elements' outer s, or in no orbital, as between the atoms. Most metals' empty p shells aren't projected on, so their neighbours' counts and shares take in part of that weight."], "values": {"filled_shells": {"Mo 4d": {"electrons_per_atom": 5.1, "centre_eV": -2.66, "lower_mark_eV": -5.1, "upper_mark_eV": -0.4}, "Pd 4d": {"electrons_per_atom": 9.2, "centre_eV": -3.24, "lower_mark_eV": -5.2, "upper_mark_eV": -1.3}, "Ag 4d": {"electrons_per_atom": 9.8, "centre_eV": -4.52, "lower_mark_eV": -5.8, "upper_mark_eV": -2.7}}, "states_at_the_fermi_level_per_eV_per_atom": 0.55, "mean_states_per_eV_per_atom_in_ranges_from_the_fermi_level": {"−1.5 to 0 eV": 0.77, "−0.3 to 0 eV": 0.59, "0 to 0.3 eV": 0.52, "0 to 1.5 eV": 0.57}, "shares_at_the_fermi_level_percent": {"Mo 4d": 51, "Pd 4d": 26, "Ag 4d": 3, "the rest": 20}, "states_at_the_fermi_level_per_eV_per_atom_of_its_element": {"Mo 4d": 1.12, "Pd 4d": 0.29, "Ag 4d": 0.065}}, "structure": {"cell": {"a": 2.778, "c": 8.021}, "sites": [["Mo", "1a", 0, 0, 0], ["Pd", "2h", 0.5, 0.5, 0.2372], ["Ag", "1b", 0, 0, 0.5]], "relaxed_in": "r²SCAN", "starting_structure": "a calculated one from the Alexandria database"}, "ground_state": {"method": "r²SCAN", "program": "our DFT code", "energy_above_hull_meV_per_atom": 25, "magnetic_order": "none"}, "notes_on_the_results": {"notes": ["Within 1.5 eV of the Fermi level the density of states, per eV and atom and averaged over about 0.1 eV, is highest (1.01) at the lower end of that range. Within 1.5 eV of the Fermi level it is lowest (0.49) at +1.05 eV."]}, "run_times": {"this_property": ["Our DFT code, r²SCAN single point with density of states (4 atoms, 845 k-points, 4,608-point k-mesh for the density of states): 18 s on 4 vCPUs (AMD EPYC)."]}}